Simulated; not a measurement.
{"formula": "La5Ge4", "space_group": "Pnma", "property": "orbital make-up of the electronic states", "method": {"name": "r²SCAN, with Löwdin's projections of the states", "program": "our DFT code", "known_error": "In our tests on 61 crystals, our DFT code and VASP agreed within 0.05 eV on a centre and 1 point on a share nine times in ten, but another choice of orbitals often changes a share by 10 to 60% of itself, and typically moves a centre by 0.1 eV, or by 0.3 for an early metal's d and 0.7 for a metal's p."}, "notes": ["Our DFT code projects the states on free atoms' orbitals, made orthogonal by Löwdin's method, and our own script averages over energy, so counts and shares are approximate.", "A shell's centre is the mean energy of the middle 80% of its filled states, over all its element's atoms, and its marks are the means around their 10% and 90% points. Its count includes its share of the bonds, so a formally empty shell has one too.", "Energies are from the Fermi level, and states are counted down to −12 eV, or −17 for La 5d, Ge 4s and Ge 4p. A shell may have gaps between its marks, so its centre is a mean and needn't be a level. Weight in a distant band can pull a mark far out, and the centre too.", "Densities of states are of both spins, and are converged to about 5%, except beside narrow peaks and in dips. Those at the Fermi level are averaged over about 0.1 eV, so beside a steep edge they take in its tail.", "The rest of the states lies in shells that aren't named, such as most elements' outer s, or in no orbital, as between the atoms. Most metals' empty p shells aren't projected on, so their neighbours' counts and shares take in part of that weight.", "The d shell of La is wide enough to take in part of the neighbours' states, so its weight in the filled states and at the Fermi level can be too high.", "The f shell of La is empty in the free atom, so its count is mixed in from other states, and its weight in the filled states and at the Fermi level depends much on the projection.", "The remaining notes are on the crystal's structure and ground state.", "r²SCAN can give a metal moments that are too large, or that the real one lacks, and can choose the wrong order."], "caution": "The crystal's structure or ground state is in some doubt; see the notes after the results.", "structure": {"cell": {"a": 8.146, "b": 15.552, "c": 8.233}, "sites": [["La", "4c", 0.2247, 0.25, 0.0023], ["La", "8d", 0.0385, 0.1043, 0.6767], ["La", "8d", 0.1075, 0.612, 0.839], ["Ge", "4c", 0.1025, 0.25, 0.3925], ["Ge", "4c", 0.3325, 0.25, 0.6263], ["Ge", "8d", 0.2316, 0.0468, 0.0247]], "relaxed_in": "r²SCAN", "starting_structure": "a measured one from the Crystallography Open Database"}, "values": {"filled_shells": {"La 5d": {"electrons_per_atom": 2.0, "centre_eV": -1.95, "lower_mark_eV": -6.4, "upper_mark_eV": -0.6}, "La 4f": {"electrons_per_atom": 0.2, "centre_eV": -1.26, "lower_mark_eV": -4.0, "upper_mark_eV": -0.5}, "Ge 4s": {"electrons_per_atom": 1.4, "centre_eV": -7.82, "lower_mark_eV": -9.1, "upper_mark_eV": -6.6}, "Ge 4p": {"electrons_per_atom": 3.0, "centre_eV": -1.7, "lower_mark_eV": -2.9, "upper_mark_eV": -0.7}}, "states_at_the_fermi_level_per_eV_per_atom": 0.29, "mean_states_per_eV_per_atom_in_ranges_from_the_fermi_level": {"−1.5 to 0 eV": 0.79, "−0.3 to 0 eV": 0.22, "0 to 0.3 eV": 0.85, "0 to 1.5 eV": 0.89}, "shares_at_the_fermi_level_percent": {"La 5d": 79, "Ge 4p": 10, "La 4f": 5, "Ge 4s": 1, "the rest": 4}, "states_at_the_fermi_level_per_eV_per_atom_of_its_element": {"La 5d": 0.42, "La 4f": 0.029, "Ge 4s": 0.006, "Ge 4p": 0.069}}, "ground_state": {"method": "r²SCAN", "program": "our DFT code", "energy_above_hull_meV_per_atom": 13, "magnetic_order": "ferromagnetic", "kind_of_order_is_decided_in_this_method": false}, "notes_on_the_results": {"notes": ["Within 1.5 eV of the Fermi level the density of states, per eV and atom and averaged over about 0.1 eV, is highest (1.59) at the upper end of that range. Within 1.5 eV of the Fermi level it is lowest (0.20) at −0.10 eV.", "The remaining notes are on the crystal's structure and ground state.", "An estimate puts this formula's other structure higher. It rests on a stored DFT result in VASP's r²SCAN, shifted by a fit to the scale of our DFT code's r²SCAN. Only the shift depends on a structure that a learned potential relaxed.", "The magnetic order is undecided, since a rougher run with opposed spins, which are slight within the atomic spheres, ended near or below parallel spins and wasn't followed up."]}, "run_times": {"this_property": ["Our DFT code, r²SCAN single point with density of states (36 atoms, 75 k-points, 320-point k-mesh for the density of states, spin-polarised): 12 min on 16 vCPUs (AMD EPYC)."]}}